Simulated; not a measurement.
{"material": "amorphous Al₀.₈Mg₀.₂O₁.₄ on 4H-SiC", "family": "amorphous insulators on GaN and silicon carbide", "design": {"channel": "4H-SiC", "host": "Al", "guest": "Mg", "share": 0.2, "nitrogen": 0}, "what": "one periodic stack of amorphous Al₀.₈Mg₀.₂O₁.₄ and 4H-SiC(0001), with two interfaces", "formula": "Al40Mg10C120H24O82Si120", "method": "Quenched from the melt with the learned potential PET-MAD, and partly relaxed in r²SCAN with the channel's inner planes held. The barriers use this stack's line-up, HSE06 edges for the channel, and dielectric-dependent PBE0 edges for the vibrating glass. The channel is two mirrored halves, whose backs are capped with hydrogen and face each other across a gap.", "check_against_measurements": {"summary": "Barriers for holes were compared with 18 photoemission values from three groups, mostly of simple oxides on GaN. A change of insulator within one group's values was 0.63 eV off, against 1.03 eV for predicting no change, but among the metal oxides alone it was hardly better than predicting no change. Barriers for electrons failed the same check (1.6 eV off, no better than no change), and oxynitrides, the interface's own dipole and the other properties are unchecked.", "properties": {"barrier for holes": {"bar": "missed, with an error in a change of 0.63 eV, where 0.5 was allowed and predicting no change gives 1.03", "least_change_taken_as_resolved": "0.65 eV"}}, "failed": {"barrier for electrons": "an error in a change of 1.63 eV, against a bar of 0.50 and 1.60 for predicting no change"}}, "known_limit": "Against 12 measured cases on GaN and SiC, ten of this method's conduction edges were within about 0.8 eV, as often high as low. MgO's was about 3 eV too low, and that of an oxide of Al and Ti 1.5 eV too high. So a change in the barrier for electrons between insulators was no better than predicting none.", "caveats": ["By our own rule, a cell is partly crystallised if its cations' strongest Bragg peak is over half a perfect crystal's. Glassy ones have 0.15 to 0.4 of it, and some lie between.", "The hybrid's gaps of these glasses can miss those of real films by about 2 eV either way. Silica's is 9.9 eV against a measured 8.9 (Afanas'ev and Stesmans, 2000), and MgO's barriers on GaN are 2.3 eV for holes and 0.1 for electrons, against a measured 1.2 and 2.8 (Supardan and colleagues, 2019)."], "against_photoemission": "This very pair wasn't compared. In the check's Al₂O₃ on 4H-SiC, the insulator's conduction edge over the channel's valence edge is 0.82 eV below one group's measured value, and the barrier for holes is 0.71 eV above one group's measured value. This design may miss by another amount.", "quench_ps": 13.8, "partly_crystallised": false, "strongest_bragg_peak_of_the_cations": 0.423, "barriers_ev": {"electrons": 0.876, "holes": 2.969}, "r2scan_gap_at_one_k_point_ev": 3.058, "largest_force_left_ev_angstrom": 0.11, "structure_from_learned_potential": {"lattice_angstrom": [[9.228, 5.328, 0.0], [-9.228, 5.328, 0.0], [0.0, 0.0, 44.585]], "sites_fractional": [["Si", 0.0024, 0.5037, 0.615], ["Si", 0.1689, 0.8391, 0.6142], ["Si", 0.0055, 0.0069, 0.6143], ["Si", 0.1728, 0.338, 0.6134], ["Si", 0.3366, 0.6738, 0.6152], ["Si", 0.338, 0.1724, 0.6145], ["Si", 0.5039, 0.5044, 0.6144], ["Si", 0.6706, 0.843, 0.6168], ["Si", 0.5078, 0.0062, 0.6146], ["Si", 0.6726, 0.3377, 0.6153], ["Si", 0.8313, 0.6672, 0.6146], ["Si", 0.8372, 0.1702, 0.6144], ["C", 0.1673, 0.6707, 0.6009], ["C", 0.3377, 0.0045, 0.6012], ["C", 0.1712, 0.1711, 0.5997], ["C", 0.3373, 0.5055, 0.6009], ["C", 0.5034, 0.838, 0.6006], ["C", 0.5053, 0.3371, 0.6008], ["C", 0.6683, 0.6731, 0.6015], ["C", 0.8384, 0.0051, 0.6008], ["C", 0.6723, 0.1723, 0.6006], ["C", 0.8366, 0.5032, 0.6004], ["C", 0.0003, 0.8364, 0.6013], ["C", 0.004, 0.3375, 0.6012], ["Si", 0.1665, 0.6674, 0.5583], ["Si", 0.3341, 0.0006, 0.5583], ["Si", 0.1673, 0.1673, 0.5578], ["Si", 0.3342, 0.5011, 0.5582], ["Si", 0.5006, 0.8338, 0.5585], ["Si", 0.501, 0.3337, 0.5583], ["Si", 0.6667, 0.6681, 0.5586], ["Si", 0.834, 0.0006, 0.5583], ["Si", 0.6675, 0.1677, 0.5582], ["Si", 0.8339, 0.5004, 0.5582], ["Si", 0.9997, 0.8336, 0.5583], ["Si", 0.0004, 0.3339, 0.5582], ["C", 0.1667, 0.5, 0.5442], ["C", 0.3333, 0.8333, 0.5442], ["C", 0.1667, 1.0, 0.5442], ["C", 0.3333, 0.3333, 0.5442], ["C", 0.5, 0.6667, 0.5442], ["C", 0.5, 0.1667, 0.5442], ["C", 0.6667, 0.5, 0.5442], ["C", 0.8333, 0.8333, 0.5442], ["C", 0.6667, 1.0, 0.5442], ["C", 0.8333, 0.3333, 0.5442], ["C", 0.0, 0.6667, 0.5442], ["C", 0.0, 0.1667, 0.5442], ["Si", 0.1667, 0.5, 0.5017], ["Si", 0.3333, 0.8333, 0.5017], ["Si", 0.1667, 1.0, 0.5017], ["Si", 0.3333, 0.3333, 0.5017], ["Si", 0.5, 0.6667, 0.5017], ["Si", 0.5, 0.1667, 0.5017], ["Si", 0.6667, 0.5, 0.5017], ["Si", 0.8333, 0.8333, 0.5017], ["Si", 0.6667, 1.0, 0.5017], ["Si", 0.8333, 0.3333, 0.5017], ["Si", 0.0, 0.6667, 0.5017], ["Si", 0.0, 0.1667, 0.5017], ["C", 0.1667, 0.6667, 0.4876], ["C", 0.3333, 0.0, 0.4876], ["C", 0.1667, 0.1667, 0.4876], ["C", 0.3333, 0.5, 0.4876], ["C", 0.5, 0.8333, 0.4876], ["C", 0.5, 0.3333, 0.4876], ["C", 0.6667, 0.6667, 0.4876], ["C", 0.8333, 0.0, 0.4876], ["C", 0.6667, 0.1667, 0.4876], ["C", 0.8333, 0.5, 0.4876], ["C", 0.0, 0.8333, 0.4876], ["C", 0.0, 0.3333, 0.4876], ["Si", 0.1667, 0.6667, 0.4452], ["Si", 0.3333, 0.0, 0.4452], ["Si", 0.1667, 0.1667, 0.4452], ["Si", 0.3333, 0.5, 0.4452], ["Si", 0.5, 0.8333, 0.4452], ["Si", 0.5, 0.3333, 0.4452], ["Si", 0.6667, 0.6667, 0.4452], ["Si", 0.8333, 0.0, 0.4452], ["Si", 0.6667, 0.1667, 0.4452], ["Si", 0.8333, 0.5, 0.4452], ["Si", 0.0, 0.8333, 0.4452], ["Si", 0.0, 0.3333, 0.4452], ["C", 1.0, 0.5, 0.4312], ["C", 0.1667, 0.8333, 0.4312], ["C", 0.0, 0.0, 0.4312], ["C", 0.1667, 0.3333, 0.4312], ["C", 0.3333, 0.6667, 0.4312], ["C", 0.3333, 0.1667, 0.4312], ["C", 0.5, 0.5, 0.4312], ["C", 0.6667, 0.8333, 0.4312], ["C", 0.5, 1.0, 0.4312], ["C", 0.6667, 0.3333, 0.4312], ["C", 0.8333, 0.6667, 0.4312], ["C", 0.8333, 0.1667, 0.4312], ["Si", 1.0, 0.5, 0.3888], ["Si", 0.1667, 0.8333, 0.3888], ["Si", 0.0, 0.0, 0.3888], ["Si", 0.1667, 0.3333, 0.3888], ["Si", 0.3333, 0.6667, 0.3888], ["Si", 0.3333, 0.1667, 0.3888], ["Si", 0.5, 0.5, 0.3888], ["Si", 0.6667, 0.8333, 0.3888], ["Si", 0.5, 1.0, 0.3888], ["Si", 0.6667, 0.3333, 0.3888], ["Si", 0.8333, 0.6667, 0.3888], ["Si", 0.8333, 0.1667, 0.3888], ["C", 0.1667, 0.6667, 0.3746], ["C", 0.3333, 0.0, 0.3746], ["C", 0.1667, 0.1667, 0.3746], ["C", 0.3333, 0.5, 0.3746], ["C", 0.5, 0.8333, 0.3746], ["C", 0.5, 0.3333, 0.3746], ["C", 0.6667, 0.6667, 0.3746], ["C", 0.8333, 0.0, 0.3746], ["C", 0.6667, 0.1667, 0.3746], ["C", 0.8333, 0.5, 0.3746], ["C", 0.0, 0.8333, 0.3746], ["C", 0.0, 0.3333, 0.3746], ["H", 0.1667, 0.6667, 0.3506], ["H", 0.3333, 0.0, 0.3506], ["H", 0.1667, 0.1667, 0.3506], ["H", 0.3333, 0.5, 0.3506], ["H", 0.5, 0.8333, 0.3506], ["H", 0.5, 0.3333, 0.3506], ["H", 0.6667, 0.6667, 0.3506], ["H", 0.8333, 0.0, 0.3506], ["H", 0.6667, 0.1667, 0.3506], ["H", 0.8333, 0.5, 0.3506], ["H", 0.0, 0.8333, 0.3506], ["H", 0.0, 0.3333, 0.3506], ["Si", 0.9943, 0.4941, 0.0001], ["Si", 0.1681, 0.8342, 0.0004], ["Si", 0.9984, 0.9993, 0.0014], ["Si", 0.1631, 0.3305, 0.0001], ["Si", 0.325, 0.662, 1.0], ["Si", 0.3314, 0.1658, 0.0009], ["Si", 0.4964, 0.5038, 0.9975], ["Si", 0.6645, 0.8339, 0.0006], ["Si", 0.4972, 0.0013, 0.0018], ["Si", 0.6626, 0.3309, 0.9988], ["Si", 0.8366, 0.6689, 0.9979], ["Si", 0.8287, 0.1642, 0.0008], ["C", 0.1608, 0.6626, 0.0141], ["C", 0.3324, 0.0011, 0.0152], ["C", 0.1655, 0.1661, 0.0148], ["C", 0.3304, 0.4988, 0.0136], ["C", 0.4951, 0.8308, 0.0136], ["C", 0.4992, 0.3363, 0.0124], ["C", 0.6672, 0.6668, 0.0125], ["C", 0.831, 0.9993, 0.0146], ["C", 0.6645, 0.1679, 0.0148], ["C", 0.8295, 0.4987, 0.0125], ["C", 0.9995, 0.8325, 0.0139], ["C", 0.997, 0.3304, 0.0142], ["Si", 0.1655, 0.6656, 0.0565], ["Si", 0.3331, 0.0003, 0.057], ["Si", 0.1666, 0.1667, 0.0568], ["Si", 0.3331, 0.4998, 0.0562], ["Si", 0.4989, 0.8325, 0.0565], ["Si", 0.5003, 0.3344, 0.0559], ["Si", 0.667, 0.6665, 0.0558], ["Si", 0.8329, 1.0, 0.0568], ["Si", 0.6664, 0.1674, 0.0569], ["Si", 0.8324, 0.4999, 0.0559], ["Si", 0.9996, 0.8328, 0.0564], ["Si", 0.9996, 0.3329, 0.0566], ["C", 0.1667, 0.5, 0.0705], ["C", 0.3333, 0.8333, 0.0705], ["C", 0.1667, 1.0, 0.0705], ["C", 0.3333, 0.3333, 0.0705], ["C", 0.5, 0.6667, 0.0705], ["C", 0.5, 0.1667, 0.0705], ["C", 0.6667, 0.5, 0.0705], ["C", 0.8333, 0.8333, 0.0705], ["C", 0.6667, 1.0, 0.0705], ["C", 0.8333, 0.3333, 0.0705], ["C", 0.0, 0.6667, 0.0705], ["C", 0.0, 0.1667, 0.0705], ["Si", 0.1667, 0.5, 0.1129], ["Si", 0.3333, 0.8333, 0.1129], ["Si", 0.1667, 1.0, 0.1129], ["Si", 0.3333, 0.3333, 0.1129], ["Si", 0.5, 0.6667, 0.1129], ["Si", 0.5, 0.1667, 0.1129], ["Si", 0.6667, 0.5, 0.1129], ["Si", 0.8333, 0.8333, 0.1129], ["Si", 0.6667, 1.0, 0.1129], ["Si", 0.8333, 0.3333, 0.1129], ["Si", 0.0, 0.6667, 0.1129], ["Si", 0.0, 0.1667, 0.1129], ["C", 0.1667, 0.6667, 0.1271], ["C", 0.3333, 0.0, 0.1271], ["C", 0.1667, 0.1667, 0.1271], ["C", 0.3333, 0.5, 0.1271], ["C", 0.5, 0.8333, 0.1271], ["C", 0.5, 0.3333, 0.1271], ["C", 0.6667, 0.6667, 0.1271], ["C", 0.8333, 0.0, 0.1271], ["C", 0.6667, 0.1667, 0.1271], ["C", 0.8333, 0.5, 0.1271], ["C", 0.0, 0.8333, 0.1271], ["C", 0.0, 0.3333, 0.1271], ["Si", 0.1667, 0.6667, 0.1694], ["Si", 0.3333, 0.0, 0.1694], ["Si", 0.1667, 0.1667, 0.1694], ["Si", 0.3333, 0.5, 0.1694], ["Si", 0.5, 0.8333, 0.1694], ["Si", 0.5, 0.3333, 0.1694], ["Si", 0.6667, 0.6667, 0.1694], ["Si", 0.8333, 0.0, 0.1694], ["Si", 0.6667, 0.1667, 0.1694], ["Si", 0.8333, 0.5, 0.1694], ["Si", 0.0, 0.8333, 0.1694], ["Si", 0.0, 0.3333, 0.1694], ["C", 1.0, 0.5, 0.1834], ["C", 0.1667, 0.8333, 0.1834], ["C", 0.0, 0.0, 0.1834], ["C", 0.1667, 0.3333, 0.1834], ["C", 0.3333, 0.6667, 0.1834], ["C", 0.3333, 0.1667, 0.1834], ["C", 0.5, 0.5, 0.1834], ["C", 0.6667, 0.8333, 0.1834], ["C", 0.5, 1.0, 0.1834], ["C", 0.6667, 0.3333, 0.1834], ["C", 0.8333, 0.6667, 0.1834], ["C", 0.8333, 0.1667, 0.1834], ["Si", 1.0, 0.5, 0.2259], ["Si", 0.1667, 0.8333, 0.2259], ["Si", 0.0, 0.0, 0.2259], ["Si", 0.1667, 0.3333, 0.2259], ["Si", 0.3333, 0.6667, 0.2259], ["Si", 0.3333, 0.1667, 0.2259], ["Si", 0.5, 0.5, 0.2259], ["Si", 0.6667, 0.8333, 0.2259], ["Si", 0.5, 1.0, 0.2259], ["Si", 0.6667, 0.3333, 0.2259], ["Si", 0.8333, 0.6667, 0.2259], ["Si", 0.8333, 0.1667, 0.2259], ["C", 0.1667, 0.6667, 0.24], ["C", 0.3333, 0.0, 0.24], ["C", 0.1667, 0.1667, 0.24], ["C", 0.3333, 0.5, 0.24], ["C", 0.5, 0.8333, 0.24], ["C", 0.5, 0.3333, 0.24], ["C", 0.6667, 0.6667, 0.24], ["C", 0.8333, 0.0, 0.24], ["C", 0.6667, 0.1667, 0.24], ["C", 0.8333, 0.5, 0.24], ["C", 0.0, 0.8333, 0.24], ["C", 0.0, 0.3333, 0.24], ["H", 0.1667, 0.6667, 0.264], ["H", 0.3333, 0.0, 0.264], ["H", 0.1667, 0.1667, 0.264], ["H", 0.3333, 0.5, 0.264], ["H", 0.5, 0.8333, 0.264], ["H", 0.5, 0.3333, 0.264], ["H", 0.6667, 0.6667, 0.264], ["H", 0.8333, 0.0, 0.264], ["H", 0.6667, 0.1667, 0.264], ["H", 0.8333, 0.5, 0.264], ["H", 0.0, 0.8333, 0.264], ["H", 0.0, 0.3333, 0.264], ["O", 0.3184, 0.4772, 0.7032], ["Al", 0.9396, 0.1893, 0.7789], ["Mg", 0.9901, 0.6713, 0.6741], ["O", 0.8623, 0.8467, 0.7519], ["O", 0.5316, 0.0353, 0.8461], ["Mg", 0.3619, 0.1948, 0.7208], ["O", 0.7757, 0.0843, 0.7567], ["Al", 0.2918, 0.1035, 0.8979], ["O", 0.7937, 0.9879, 0.9153], ["O", 0.5498, 0.7998, 0.8605], ["O", 0.2711, 0.5133, 0.9147], ["O", 0.9598, 0.8215, 0.9087], ["O", 0.9666, 0.2666, 0.8154], ["O", 0.7353, 0.1842, 0.7038], ["O", 0.1775, 0.9846, 0.7541], ["O", 0.2957, 0.9953, 0.7011], ["Al", 0.4972, 0.3729, 0.7763], ["Al", 0.2307, 0.932, 0.829], ["O", 0.1258, 0.6719, 0.9215], ["Al", 0.0301, 0.1766, 0.6746], ["O", 0.9909, 0.6978, 0.8598], ["Al", 0.4085, 0.6261, 0.7801], ["Al", 0.0613, 0.549, 0.7677], ["O", 0.8389, 0.1726, 0.6521], ["O", 0.9583, 0.9938, 0.8594], ["O", 0.5019, 0.011, 0.9649], ["O", 0.5236, 0.0142, 0.6511], ["Al", 0.3466, 0.3521, 0.6741], ["O", 0.0512, 0.2386, 0.7465], ["Al", 0.5416, 0.1704, 0.8212], ["O", 0.8776, 0.0263, 0.7001], ["O", 0.5754, 0.6364, 0.9101], ["O", 0.1672, 0.851, 0.6516], ["O", 0.3936, 0.4877, 0.86], ["Al", 0.036, 0.1493, 0.8325], ["Al", 0.8859, 0.1747, 0.7222], ["O", 0.5027, 0.6884, 0.7445], ["O", 0.3423, 0.8653, 0.7508], ["Al", 0.3858, 0.3803, 0.8288], ["O", 0.5061, 0.3187, 0.816], ["O", 0.9085, 0.3698, 0.7651], ["O", 0.2261, 0.7086, 0.7047], ["Al", 0.9359, 0.0945, 0.8892], ["O", 0.8228, 0.1504, 0.8697], ["O", 0.9567, 0.363, 0.9133], ["O", 0.8079, 0.1572, 0.964], ["Al", 0.6628, 0.0052, 0.6753], ["O", 0.9992, 0.4993, 0.6529], ["O", 0.8393, 0.4074, 0.8508], ["Al", 0.3, 0.8267, 0.9361], ["O", 0.5268, 0.8893, 0.7011], ["O", 0.3433, 0.993, 0.9181], ["O", 0.325, 0.1652, 0.9638], ["O", 0.2197, 0.2298, 0.8261], ["Al", 0.6759, 0.5014, 0.6755], ["O", 0.6896, 0.3494, 0.6526], ["Al", 0.808, 0.2965, 0.9394], ["O", 0.4396, 0.4989, 0.7977], ["O", 0.024, 0.5532, 0.8066], ["Al", 0.1629, 0.1611, 0.9492], ["O", 0.1849, 0.8379, 0.9648], ["Al", 0.6515, 0.9846, 0.9412], ["Al", 0.4662, 0.8515, 0.833], ["Al", 0.9563, 0.6728, 0.9275], ["O", 0.0801, 0.2681, 0.8726], ["O", 0.308, 0.6498, 0.9627], ["O", 0.6808, 0.8723, 0.6525], ["Al", 0.8389, 0.3416, 0.6779], ["Mg", 0.6909, 0.2234, 0.7543], ["O", 0.6409, 0.5053, 0.7551], ["Al", 0.3987, 0.7711, 0.7256], ["O", 0.6687, 0.8468, 0.9639], ["O", 0.9777, 0.4684, 0.963], ["O", 0.5065, 0.3856, 0.6988], ["O", 0.0279, 0.0269, 0.6516], ["Al", 0.5693, 0.6493, 0.8707], ["O", 0.6957, 0.2408, 0.7996], ["Al", 0.0197, 0.933, 0.7781], ["Mg", 0.6307, 0.0076, 0.8815], ["Al", 0.8595, 0.8509, 0.7109], ["O", 0.0188, 0.8409, 0.7005], ["O", 0.2716, 0.7864, 0.8347], ["O", 0.374, 0.0379, 0.8049], ["Mg", 0.1855, 0.524, 0.6782], ["O", 0.0339, 0.6751, 0.7478], ["Mg", 0.829, 0.5974, 0.7356], ["Al", 0.1769, 0.0144, 0.6746], ["O", 0.8194, 0.6489, 0.6512], ["Al", 0.9416, 0.3377, 0.8725], ["O", 0.3281, 0.1762, 0.6513], ["O", 0.4739, 0.8291, 0.9245], ["Al", 0.4442, 0.6424, 0.9343], ["O", 0.1922, 0.1853, 0.6947], ["O", 0.6515, 0.1408, 0.9199], ["O", 0.1797, 0.3364, 0.6512], ["Al", 0.1165, 0.5056, 0.9335], ["O", 0.8041, 0.5185, 0.9091], ["O", 0.6905, 0.5983, 0.8575], ["Al", 0.1696, 0.8366, 0.7265], ["O", 0.4614, 0.261, 0.9099], ["O", 0.9631, 0.0485, 0.7957], ["O", 0.5041, 0.4898, 0.6512], ["Al", 0.2207, 0.3871, 0.7372], ["Al", 0.3503, 0.0189, 0.7668], ["O", 0.6589, 0.3178, 0.9605], ["O", 0.0048, 0.008, 0.9646], ["Al", 0.2298, 0.4453, 0.8778], ["Al", 0.0165, 0.8721, 0.8712], ["O", 0.156, 0.3144, 0.9633], ["Mg", 0.5954, 0.4677, 0.925], ["O", 0.2276, 0.538, 0.7622], ["O", 0.7066, 0.6627, 0.7054], ["O", 0.147, 0.1278, 0.9111], ["Al", 0.8729, 0.3675, 0.8111], ["O", 0.4858, 0.1968, 0.7557], ["O", 0.8519, 0.6809, 0.9606], ["O", 0.3645, 0.3603, 0.7485], ["O", 0.8275, 0.4917, 0.6976], ["O", 0.4927, 0.5207, 0.9608], ["Al", 0.0984, 0.6349, 0.8415], ["Al", 0.8121, 0.5465, 0.8688], ["Mg", 0.8371, 0.8545, 0.9379], ["Mg", 0.3539, 0.8659, 0.6739], ["O", 0.507, 0.798, 0.7977], ["O", 0.0054, 0.3196, 0.695], ["O", 0.3249, 0.6793, 0.6511], ["O", 0.1171, 0.51, 0.8634], ["Al", 0.4949, 0.1478, 0.9365], ["Al", 0.5317, 0.5339, 0.7257], ["O", 0.0717, 0.8733, 0.8098], ["Mg", 0.691, 0.8739, 0.7675], ["O", 0.2119, 0.9914, 0.8652]]}, "structure_after_r2scan": {"lattice_angstrom": [[9.228, 5.328, 0.0], [-9.228, 5.328, 0.0], [0.0, 0.0, 44.585]], "sites_fractional": [["Si", 0.0012, 0.501, 0.6149], ["Si", 0.1676, 0.8362, 0.6142], ["Si", 0.0039, 0.0037, 0.6142], ["Si", 0.1712, 0.335, 0.6134], ["Si", 0.3352, 0.6709, 0.6152], ["Si", 0.3361, 0.1692, 0.6144], ["Si", 0.5024, 0.5013, 0.6145], ["Si", 0.6691, 0.84, 0.6167], ["Si", 0.506, 0.0033, 0.6146], ["Si", 0.6709, 0.3348, 0.6152], ["Si", 0.83, 0.6644, 0.6148], ["Si", 0.8354, 0.1672, 0.6144], ["C", 0.1663, 0.6682, 0.6009], ["C", 0.3364, 0.0019, 0.6012], ["C", 0.1696, 0.1684, 0.5997], ["C", 0.336, 0.5027, 0.601], ["C", 0.5019, 0.8353, 0.6006], ["C", 0.5035, 0.3344, 0.6009], ["C", 0.667, 0.6701, 0.6016], ["C", 0.8371, 0.0024, 0.6008], ["C", 0.6705, 0.1694, 0.6006], ["C", 0.8354, 0.5008, 0.6004], ["C", 0.9989, 0.8335, 0.6014], ["C", 0.0026, 0.3347, 0.6012], ["Si", 0.1663, 0.6671, 0.5584], ["Si", 0.3342, 0.0004, 0.5585], ["Si", 0.1671, 0.1671, 0.5579], ["Si", 0.3342, 0.5009, 0.5584], ["Si", 0.5005, 0.8336, 0.5586], ["Si", 0.5009, 0.3334, 0.5584], ["Si", 0.6665, 0.6679, 0.5588], ["Si", 0.8339, 0.0004, 0.5584], ["Si", 0.6674, 0.1674, 0.5583], ["Si", 0.8338, 0.5001, 0.5583], ["Si", 0.9994, 0.8333, 0.5585], ["Si", 0.0003, 0.3337, 0.5584], ["C", 0.1667, 0.5, 0.5442], ["C", 0.3333, 0.8333, 0.5442], ["C", 0.1667, 1.0, 0.5442], ["C", 0.3333, 0.3333, 0.5442], ["C", 0.5, 0.6667, 0.5442], ["C", 0.5, 0.1667, 0.5442], ["C", 0.6667, 0.5, 0.5442], ["C", 0.8333, 0.8333, 0.5442], ["C", 0.6667, 1.0, 0.5442], ["C", 0.8333, 0.3333, 0.5442], ["C", 0.0, 0.6667, 0.5442], ["C", 0.0, 0.1667, 0.5442], ["Si", 0.1667, 0.5, 0.5017], ["Si", 0.3333, 0.8333, 0.5017], ["Si", 0.1667, 1.0, 0.5017], ["Si", 0.3333, 0.3333, 0.5017], ["Si", 0.5, 0.6667, 0.5017], ["Si", 0.5, 0.1667, 0.5017], ["Si", 0.6667, 0.5, 0.5017], ["Si", 0.8333, 0.8333, 0.5017], ["Si", 0.6667, 1.0, 0.5017], ["Si", 0.8333, 0.3333, 0.5017], ["Si", 0.0, 0.6667, 0.5017], ["Si", 0.0, 0.1667, 0.5017], ["C", 0.1667, 0.6667, 0.4876], ["C", 0.3333, 0.0, 0.4876], ["C", 0.1667, 0.1667, 0.4876], ["C", 0.3333, 0.5, 0.4876], ["C", 0.5, 0.8333, 0.4876], ["C", 0.5, 0.3333, 0.4876], ["C", 0.6667, 0.6667, 0.4876], ["C", 0.8333, 0.0, 0.4876], ["C", 0.6667, 0.1667, 0.4876], ["C", 0.8333, 0.5, 0.4876], ["C", 0.0, 0.8333, 0.4876], ["C", 0.0, 0.3333, 0.4876], ["Si", 0.1667, 0.6667, 0.4452], ["Si", 0.3333, 0.0, 0.4452], ["Si", 0.1667, 0.1667, 0.4452], ["Si", 0.3333, 0.5, 0.4452], ["Si", 0.5, 0.8333, 0.4452], ["Si", 0.5, 0.3333, 0.4452], ["Si", 0.6667, 0.6667, 0.4452], ["Si", 0.8333, 0.0, 0.4452], ["Si", 0.6667, 0.1667, 0.4452], ["Si", 0.8333, 0.5, 0.4452], ["Si", 0.0, 0.8333, 0.4452], ["Si", 0.0, 0.3333, 0.4452], ["C", 1.0, 0.5, 0.4312], ["C", 0.1667, 0.8333, 0.4312], ["C", 0.0, 0.0, 0.4312], ["C", 0.1667, 0.3333, 0.4312], ["C", 0.3333, 0.6667, 0.4312], ["C", 0.3333, 0.1667, 0.4312], ["C", 0.5, 0.5, 0.4312], ["C", 0.6667, 0.8333, 0.4312], ["C", 0.5, 1.0, 0.4312], ["C", 0.6667, 0.3333, 0.4312], ["C", 0.8333, 0.6667, 0.4312], ["C", 0.8333, 0.1667, 0.4312], ["Si", 1.0, 0.5, 0.3888], ["Si", 0.1667, 0.8333, 0.3888], ["Si", 0.0, 0.0, 0.3888], ["Si", 0.1667, 0.3333, 0.3888], ["Si", 0.3333, 0.6667, 0.3888], ["Si", 0.3333, 0.1667, 0.3888], ["Si", 0.5, 0.5, 0.3888], ["Si", 0.6667, 0.8333, 0.3888], ["Si", 0.5, 1.0, 0.3888], ["Si", 0.6667, 0.3333, 0.3888], ["Si", 0.8333, 0.6667, 0.3888], ["Si", 0.8333, 0.1667, 0.3888], ["C", 0.1667, 0.6667, 0.3746], ["C", 0.3333, 0.0, 0.3746], ["C", 0.1667, 0.1667, 0.3746], ["C", 0.3333, 0.5, 0.3746], ["C", 0.5, 0.8333, 0.3746], ["C", 0.5, 0.3333, 0.3746], ["C", 0.6667, 0.6667, 0.3746], ["C", 0.8333, 0.0, 0.3746], ["C", 0.6667, 0.1667, 0.3746], ["C", 0.8333, 0.5, 0.3746], ["C", 0.0, 0.8333, 0.3746], ["C", 0.0, 0.3333, 0.3746], ["H", 0.1667, 0.6667, 0.3506], ["H", 0.3333, 0.0, 0.3506], ["H", 0.1667, 0.1667, 0.3506], ["H", 0.3333, 0.5, 0.3506], ["H", 0.5, 0.8333, 0.3506], ["H", 0.5, 0.3333, 0.3506], ["H", 0.6667, 0.6667, 0.3506], ["H", 0.8333, 0.0, 0.3506], ["H", 0.6667, 0.1667, 0.3506], ["H", 0.8333, 0.5, 0.3506], ["H", 0.0, 0.8333, 0.3506], ["H", 0.0, 0.3333, 0.3506], ["Si", 0.9938, 0.4918, 0.9999], ["Si", 0.1674, 0.8317, 0.0], ["Si", 0.9972, 0.9964, 0.0012], ["Si", 0.1622, 0.3279, 0.9998], ["Si", 0.3243, 0.6595, 0.9998], ["Si", 0.3304, 0.163, 0.0006], ["Si", 0.4955, 0.501, 0.9975], ["Si", 0.6637, 0.8311, 0.0004], ["Si", 0.4965, 0.9985, 0.0015], ["Si", 0.6617, 0.328, 0.9987], ["Si", 0.8355, 0.666, 0.998], ["Si", 0.8278, 0.1614, 0.0006], ["C", 0.1603, 0.6606, 0.0139], ["C", 0.3318, 0.9987, 0.015], ["C", 0.1645, 0.1635, 0.0146], ["C", 0.3292, 0.4961, 0.0135], ["C", 0.4945, 0.8285, 0.0135], ["C", 0.4981, 0.3332, 0.0122], ["C", 0.6662, 0.6643, 0.0125], ["C", 0.8303, 0.9969, 0.0145], ["C", 0.6638, 0.1651, 0.0147], ["C", 0.8288, 0.4959, 0.0124], ["C", 0.999, 0.8302, 0.0138], ["C", 0.9962, 0.328, 0.014], ["Si", 0.1654, 0.6654, 0.0562], ["Si", 0.333, 0.0001, 0.0567], ["Si", 0.1665, 0.1664, 0.0566], ["Si", 0.3328, 0.4995, 0.056], ["Si", 0.4988, 0.8323, 0.0562], ["Si", 0.5002, 0.3341, 0.0556], ["Si", 0.6669, 0.6662, 0.0556], ["Si", 0.8329, 0.9998, 0.0566], ["Si", 0.6663, 0.1672, 0.0566], ["Si", 0.8323, 0.4996, 0.0557], ["Si", 0.9997, 0.8326, 0.0561], ["Si", 0.9996, 0.3326, 0.0563], ["C", 0.1667, 0.5, 0.0705], ["C", 0.3333, 0.8333, 0.0705], ["C", 0.1667, 1.0, 0.0705], ["C", 0.3333, 0.3333, 0.0705], ["C", 0.5, 0.6667, 0.0705], ["C", 0.5, 0.1667, 0.0705], ["C", 0.6667, 0.5, 0.0705], ["C", 0.8333, 0.8333, 0.0705], ["C", 0.6667, 1.0, 0.0705], ["C", 0.8333, 0.3333, 0.0705], ["C", 0.0, 0.6667, 0.0705], ["C", 0.0, 0.1667, 0.0705], ["Si", 0.1667, 0.5, 0.1129], ["Si", 0.3333, 0.8333, 0.1129], ["Si", 0.1667, 1.0, 0.1129], ["Si", 0.3333, 0.3333, 0.1129], ["Si", 0.5, 0.6667, 0.1129], ["Si", 0.5, 0.1667, 0.1129], ["Si", 0.6667, 0.5, 0.1129], ["Si", 0.8333, 0.8333, 0.1129], ["Si", 0.6667, 1.0, 0.1129], ["Si", 0.8333, 0.3333, 0.1129], ["Si", 0.0, 0.6667, 0.1129], ["Si", 0.0, 0.1667, 0.1129], ["C", 0.1667, 0.6667, 0.1271], ["C", 0.3333, 0.0, 0.1271], ["C", 0.1667, 0.1667, 0.1271], ["C", 0.3333, 0.5, 0.1271], ["C", 0.5, 0.8333, 0.1271], ["C", 0.5, 0.3333, 0.1271], ["C", 0.6667, 0.6667, 0.1271], ["C", 0.8333, 0.0, 0.1271], ["C", 0.6667, 0.1667, 0.1271], ["C", 0.8333, 0.5, 0.1271], ["C", 0.0, 0.8333, 0.1271], ["C", 0.0, 0.3333, 0.1271], ["Si", 0.1667, 0.6667, 0.1694], ["Si", 0.3333, 0.0, 0.1694], ["Si", 0.1667, 0.1667, 0.1694], ["Si", 0.3333, 0.5, 0.1694], ["Si", 0.5, 0.8333, 0.1694], ["Si", 0.5, 0.3333, 0.1694], ["Si", 0.6667, 0.6667, 0.1694], ["Si", 0.8333, 0.0, 0.1694], ["Si", 0.6667, 0.1667, 0.1694], ["Si", 0.8333, 0.5, 0.1694], ["Si", 0.0, 0.8333, 0.1694], ["Si", 0.0, 0.3333, 0.1694], ["C", 1.0, 0.5, 0.1834], ["C", 0.1667, 0.8333, 0.1834], ["C", 0.0, 0.0, 0.1834], ["C", 0.1667, 0.3333, 0.1834], ["C", 0.3333, 0.6667, 0.1834], ["C", 0.3333, 0.1667, 0.1834], ["C", 0.5, 0.5, 0.1834], ["C", 0.6667, 0.8333, 0.1834], ["C", 0.5, 1.0, 0.1834], ["C", 0.6667, 0.3333, 0.1834], ["C", 0.8333, 0.6667, 0.1834], ["C", 0.8333, 0.1667, 0.1834], ["Si", 1.0, 0.5, 0.2259], ["Si", 0.1667, 0.8333, 0.2259], ["Si", 0.0, 0.0, 0.2259], ["Si", 0.1667, 0.3333, 0.2259], ["Si", 0.3333, 0.6667, 0.2259], ["Si", 0.3333, 0.1667, 0.2259], ["Si", 0.5, 0.5, 0.2259], ["Si", 0.6667, 0.8333, 0.2259], ["Si", 0.5, 1.0, 0.2259], ["Si", 0.6667, 0.3333, 0.2259], ["Si", 0.8333, 0.6667, 0.2259], ["Si", 0.8333, 0.1667, 0.2259], ["C", 0.1667, 0.6667, 0.24], ["C", 0.3333, 0.0, 0.24], ["C", 0.1667, 0.1667, 0.24], ["C", 0.3333, 0.5, 0.24], ["C", 0.5, 0.8333, 0.24], ["C", 0.5, 0.3333, 0.24], ["C", 0.6667, 0.6667, 0.24], ["C", 0.8333, 0.0, 0.24], ["C", 0.6667, 0.1667, 0.24], ["C", 0.8333, 0.5, 0.24], ["C", 0.0, 0.8333, 0.24], ["C", 0.0, 0.3333, 0.24], ["H", 0.1667, 0.6667, 0.264], ["H", 0.3333, 0.0, 0.264], ["H", 0.1667, 0.1667, 0.264], ["H", 0.3333, 0.5, 0.264], ["H", 0.5, 0.8333, 0.264], ["H", 0.5, 0.3333, 0.264], ["H", 0.6667, 0.6667, 0.264], ["H", 0.8333, 0.0, 0.264], ["H", 0.6667, 0.1667, 0.264], ["H", 0.8333, 0.5, 0.264], ["H", 0.0, 0.8333, 0.264], ["H", 0.0, 0.3333, 0.264], ["O", 0.3153, 0.4698, 0.7031], ["Al", 0.9372, 0.181, 0.7789], ["Mg", 0.9885, 0.6661, 0.6741], ["O", 0.8597, 0.8392, 0.752], ["O", 0.5296, 0.0279, 0.8461], ["Mg", 0.3592, 0.1876, 0.7208], ["O", 0.7733, 0.0761, 0.7566], ["Al", 0.289, 0.0963, 0.8977], ["O", 0.7921, 0.9808, 0.9151], ["O", 0.5487, 0.792, 0.8604], ["O", 0.2687, 0.5068, 0.9146], ["O", 0.9562, 0.8126, 0.9086], ["O", 0.964, 0.2583, 0.8154], ["O", 0.7332, 0.1787, 0.7036], ["O", 0.1741, 0.977, 0.7542], ["O", 0.2912, 0.9881, 0.7011], ["Al", 0.4933, 0.3652, 0.7765], ["Al", 0.2279, 0.9235, 0.8291], ["O", 0.1236, 0.6656, 0.9212], ["Al", 0.0276, 0.1712, 0.6746], ["O", 0.9883, 0.6887, 0.8598], ["Al", 0.4039, 0.6187, 0.7802], ["Al", 0.0575, 0.5409, 0.7676], ["O", 0.837, 0.1684, 0.6521], ["O", 0.9556, 0.985, 0.8592], ["O", 0.5002, 0.0059, 0.9646], ["O", 0.5209, 0.0099, 0.6512], ["Al", 0.3442, 0.3459, 0.674], ["O", 0.048, 0.2312, 0.7463], ["Al", 0.5389, 0.1627, 0.8214], ["O", 0.8756, 0.02, 0.7001], ["O", 0.5725, 0.6292, 0.9101], ["O", 0.1648, 0.8464, 0.6516], ["O", 0.3915, 0.4803, 0.86], ["Al", 0.0341, 0.1415, 0.8325], ["Al", 0.8828, 0.1681, 0.7221], ["O", 0.4984, 0.6805, 0.7445], ["O", 0.3394, 0.8588, 0.7508], ["Al", 0.3831, 0.3729, 0.8287], ["O", 0.5029, 0.3107, 0.816], ["O", 0.9057, 0.3612, 0.7648], ["O", 0.2235, 0.7028, 0.7046], ["Al", 0.9345, 0.0866, 0.8891], ["O", 0.8217, 0.1424, 0.8696], ["O", 0.955, 0.3564, 0.9133], ["O", 0.806, 0.1523, 0.9638], ["Al", 0.6598, 0.0002, 0.6752], ["O", 0.9971, 0.4943, 0.6528], ["O", 0.8379, 0.399, 0.8509], ["Al", 0.2979, 0.8205, 0.936], ["O", 0.5243, 0.8834, 0.7011], ["O", 0.3416, 0.9868, 0.9178], ["O", 0.323, 0.1607, 0.9635], ["O", 0.2176, 0.2222, 0.8259], ["Al", 0.6737, 0.4959, 0.6754], ["O", 0.6872, 0.3444, 0.6524], ["Al", 0.806, 0.2913, 0.9393], ["O", 0.4351, 0.4912, 0.7975], ["O", 0.0217, 0.5442, 0.8065], ["Al", 0.1606, 0.1565, 0.9489], ["O", 0.1837, 0.8336, 0.9644], ["Al", 0.6498, 0.9792, 0.941], ["Al", 0.4638, 0.844, 0.8333], ["Al", 0.9537, 0.6652, 0.9277], ["O", 0.0791, 0.26, 0.8726], ["O", 0.3061, 0.645, 0.9626], ["O", 0.6786, 0.8685, 0.6524], ["Al", 0.8364, 0.3363, 0.6777], ["Mg", 0.6874, 0.215, 0.7545], ["O", 0.637, 0.4969, 0.7552], ["Al", 0.3962, 0.7651, 0.7256], ["O", 0.667, 0.8418, 0.9637], ["O", 0.976, 0.464, 0.9629], ["O", 0.5042, 0.3794, 0.6987], ["O", 0.0254, 0.0221, 0.6515], ["Al", 0.5673, 0.6412, 0.8707], ["O", 0.6927, 0.2328, 0.7997], ["Al", 0.0167, 0.9247, 0.7784], ["Mg", 0.6296, 1.0, 0.8813], ["Al", 0.8564, 0.8446, 0.7111], ["O", 0.0158, 0.8353, 0.7005], ["O", 0.2693, 0.7784, 0.8348], ["O", 0.3712, 0.0302, 0.805], ["Mg", 0.1838, 0.5186, 0.6781], ["O", 0.0304, 0.6675, 0.7477], ["Mg", 0.8251, 0.5891, 0.7359], ["Al", 0.1738, 0.0088, 0.6745], ["O", 0.8177, 0.6442, 0.6514], ["Al", 0.9406, 0.3294, 0.8725], ["O", 0.325, 0.1705, 0.6513], ["O", 0.4717, 0.8229, 0.9242], ["Al", 0.4418, 0.6364, 0.9343], ["O", 0.1896, 0.1792, 0.6946], ["O", 0.6498, 0.1355, 0.9196], ["O", 0.1774, 0.3311, 0.6512], ["Al", 0.1145, 0.4997, 0.9335], ["O", 0.8013, 0.5112, 0.9092], ["O", 0.6878, 0.5889, 0.8576], ["Al", 0.1663, 0.8296, 0.7267], ["O", 0.4589, 0.2545, 0.9096], ["O", 0.9607, 0.0406, 0.7958], ["O", 0.5015, 0.4843, 0.6513], ["Al", 0.2176, 0.3795, 0.7371], ["Al", 0.3469, 0.0114, 0.7669], ["O", 0.6567, 0.3123, 0.9603], ["O", 0.0031, 0.0037, 0.9644], ["Al", 0.2279, 0.4372, 0.8779], ["Al", 0.0133, 0.863, 0.8712], ["O", 0.1542, 0.31, 0.963], ["Mg", 0.5925, 0.461, 0.9253], ["O", 0.224, 0.5306, 0.7618], ["O", 0.704, 0.6562, 0.7055], ["O", 0.1441, 0.1201, 0.911], ["Al", 0.8702, 0.3589, 0.8111], ["O", 0.4821, 0.1891, 0.7558], ["O", 0.8498, 0.675, 0.9607], ["O", 0.3613, 0.3525, 0.7483], ["O", 0.8256, 0.4866, 0.6975], ["O", 0.4908, 0.516, 0.9609], ["Al", 0.0962, 0.6264, 0.8414], ["Al", 0.8096, 0.5376, 0.8689], ["Mg", 0.8355, 0.8481, 0.938], ["Mg", 0.3515, 0.8605, 0.6739], ["O", 0.5022, 0.7908, 0.7977], ["O", 0.0024, 0.314, 0.695], ["O", 0.3231, 0.6745, 0.6512], ["O", 0.1157, 0.5016, 0.8631], ["Al", 0.4929, 0.142, 0.9363], ["Al", 0.529, 0.5267, 0.7258], ["O", 0.069, 0.8643, 0.8097], ["Mg", 0.6883, 0.8659, 0.768], ["O", 0.209, 0.9823, 0.8653]]}, "definitions": "The barrier for holes is the channel's valence edge less the insulator's, and that for electrons is the insulator's conduction edge less the channel's. By our own rule, the glass's valence edge passes over one filled level for every 20 anions, which in oxides usually puts it 0.2 to 0.7 eV under the highest, and with nitrogen can put it further. Its conduction edge passes over up to as many empty levels that are spread over fewer than ten atoms.", "run_times": ["r²SCAN and HSE06 on the channel's crystal (8 atoms): 8 s on 16 vCPUs (Intel Xeon).", "melt, quench and vibrations of the glass with PET-MAD, 6 runs (120 atoms): 1,024 to 1,135 s each on 4 vCPUs (Intel Xeon).", "r²SCAN relaxation of the glass in the DFT code, 6 runs (120 atoms): 125 to 513 s each on 16 vCPUs (AMD EPYC, Intel Xeon).", "levels of the glass in the DFT code, once with HSE06 and twice with dielectric-dependent PBE0, 6 runs (120 atoms): 179 to 343 s each on 16 vCPUs (AMD EPYC, Intel Xeon).", "melt and quench of the insulator on the channel with PET-MAD, 10 runs (300 atoms): 950 to 1,777 s each on 16 vCPUs (AMD EPYC, Intel Xeon).", "r²SCAN relaxation of the stack in the DFT code, 10 runs (396 atoms): 153 to 339 s each on 16 vCPUs (Intel Xeon)."]}